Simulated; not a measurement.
{"formula": "Mg2CoTa2O8", "space_group": "C2/c", "property": "relaxed structure and formation energy", "method": {"name": "r²SCAN+U (U = 2.3 eV on Co)", "program": "dft", "known_error": "On oxides and halides with a U in our tests, it missed measured formation enthalpies by 0.03 eV per atom and volumes by 1% on average. Its competing phases and elements may have used any of our builds. Put on one zero, their energies agreed within 0.13 meV per atom in nine of ten, but about one magnetic run in fifty ended in another state."}, "notes": ["A learned potential took the relaxation's first steps, and DFT finished it. No distortion of lower symmetry was looked for, except any that an order of spins or orbitals brings, so the crystal may be unstable against one.", "The values with spin–orbit coupling rest on a further run, with no atom moved and the spins started along c. All the others leave it out.", "The hull is built from a list of measured and predicted phases of these elements, in the same method. Most of those were relaxed by a learned potential and then loosely by DFT, which in a few left the potential's cell as it was.", "The energies of the metals with a U, and of O₂, F₂ and Cl₂, each have a shift that is fitted to measured formation enthalpies.", "A label such as O1 counts that element's sites, in the structure's order.", "The formation energy is relative to hcp Mg, Co's fitted energy, bcc Ta and O₂'s fitted energy.", "Our list of phases has no other structure of this formula, so none was compared.", "The relaxed crystal is itself among the listed phases, one from the Materials Project.", "In our tests on oxides, the gap in r²SCAN with a U missed measured ones by 0.5 eV on average, and was about as often too wide as too narrow.", "r²SCAN+U can choose the wrong magnetic order, or give one to a crystal that really has none."], "caution": "Some of these results are doubtful; see the notes after them.", "values": {"formation_energy_eV_per_atom": -2.893, "energy_above_hull_meV_per_atom": 17, "band_gap_eV": 3.43, "gap_is_direct": false, "least_direct_gap_eV": 3.54, "density_g_per_cm3": 6.87, "volume_Å3_per_atom": 11.1, "magnetic_order": "ferromagnetic", "kind_of_order_is_decided_in_this_method": false, "net_moment_μB_per_formula_unit": 3.0, "formation_energy_with_spin_orbit_eV_per_atom": -2.891, "band_gap_with_spin_orbit_eV": 3.42, "dimensions_of_bonding": 3, "is_polar": false, "nearest_neighbours_Å": {"Ta–O": 1.83, "Mg–O": 1.98, "Co–O": 2.07}, "neighbours": {"Mg": "6 O at 1.98 to 2.41 Å [MgO₆ octahedron, uneven bonds, angles 75 to 111°]", "Co": "6 O (2 at 2.07, 2 at 2.12 and 2 at 2.15 Å) [CoO₆ octahedron, angles 81 to 95°]", "Ta": "6 O (5 at 1.83 to 2.03 and 1 at 2.35 Å) [TaO₆ octahedron, uneven bonds, angles 74 to 104°]", "O1": "1 Ta at 1.83 Å and 2 Co at 2.07 and 2.12 Å", "O2": "2 Ta at 1.95 and 2.03 Å and 1 Co at 2.15 Å", "O3": "3 Mg (1 at 2.02, 1 at 2.24 and 1 at 2.41 Å) and 2 Ta at 2.03 and 2.35 Å", "O4": "1 Ta at 1.95 Å and 3 Mg (1 at 1.98, 1 at 2.00 and 1 at 2.09 Å)"}, "shortest_distances_of_other_pairs_Å": {"Mg–Mg": 2.96, "Mg–Ta": 2.96, "Co–Co": 3.1, "Ta–Ta": 3.24, "Co–Ta": 3.53}, "lowest_mixture_of_other_formulas": [{"formula": "MgTa2O6", "space_group": "Pbcn", "share_of_atoms": 0.462, "formation_energy_eV_per_atom": -3.239, "structure_is_by_analogy": true}, {"formula": "Mg4Ta2O9", "space_group": "P-3c1", "share_of_atoms": 0.385, "formation_energy_eV_per_atom": -3.187, "structure_is_from": "the Materials Project"}, {"formula": "CoO", "space_group": "P6_3mc", "share_of_atoms": 0.154, "formation_energy_eV_per_atom": -1.233, "structure_is_from": "the Materials Project"}], "energy_above_that_mixture_meV_per_atom": 17}, "structure": {"cell": {"a": 18.88, "b": 5.942, "c": 5.146, "beta": 89.99}, "sites": [["Mg", "8f", 0.228, 0.1421, 0.2459], ["Co", "4e", 0, 0.1453, 0.25], ["Ta", "8f", 0.1154, 0.3344, 0.7444], ["O", "8f", 0.0585, 0.1251, 0.5884], ["O", "8f", 0.0705, 0.3895, 0.0805], ["O", "8f", 0.1864, 0.3968, 0.4558], ["O", "8f", 0.1909, 0.1456, 0.8823]], "relaxed_in": "r²SCAN+U (U = 2.3 eV on Co)", "before_relaxation": {"source": "a calculated one from the Materials Project", "space_group": "C2/c", "cell": {"a": 19.083, "b": 6.007, "c": 5.206, "beta": 90.3}, "sites": [["Mg", "8f", 0.2274, 0.143, 0.2446], ["Co", "4e", 0, 0.1432, 0.25], ["Ta", "8f", 0.1155, 0.3364, 0.7425], ["O", "8f", 0.0581, 0.1271, 0.5871], ["O", "8f", 0.071, 0.3878, 0.0784], ["O", "8f", 0.186, 0.397, 0.4546], ["O", "8f", 0.191, 0.1458, 0.8792]]}}, "notes_on_the_results": {"notes": ["Another state ties with parallel spins, which are shown by convention.", "Through its 6 O, Mg shares a face with 1 Ta, edges with 6 Mg, and corners with 6 Ta. Through its 6 O, Co shares edges with 2 Co, and corners with 8 Ta. Through its 6 O, Ta shares a face with 1 Mg, edges with 2 Ta, and corners with 6 Mg and 4 Co.", "The MgTa₂O₆ in the mixture lies 6 meV per atom below a measured form, which is in space group P4_2/mnm (COD 2002433).", "The CoO in the mixture lies 4 meV per atom below its usual form, which is in space group Fm-3m (COD 1533087).", "The magnetic order is undecided, since the lowest states are too close to rank with confidence.", "The gap depends on the order: in r²SCAN+U and on the same k-points, another state, with opposed spins and no net moment, has a gap that is 0.10 eV wider.", "Occupations of the d shells' natural orbitals, out of 1 for each spin, with U = 2.3 eV on Co: Co, majority 1.00 × 3, 0.99 × 2 and minority 0.99 × 2, 0.11, 0.10, 0.03.", "The electrons with a U may settle in several states, and this is the lowest that a search found in this cell.", "The band gap is indirect, from Γ to a point near k = (0.19, 0.01, −0.42). Both edges of the gap belong to the minority spin. The least direct gap within one spin lies at Γ. Here k is in the reciprocal axes of the conventional cell."]}, "run_times": {"relaxation_and_ground_state": ["The learned potential PET-OMat, first guess at the structure, which DFT may not use (26 atoms): 14 s on 4 vCPUs (AMD EPYC).", "r²SCAN+U single point, 17 runs: from 9 s (26 atoms, 25 k-points, light settings) to 2.4 min (104 atoms, 8 k-points, spin-polarised, light settings) on 4 vCPUs, summing to 12 min.", "r²SCAN+U single point, 3 runs (spin-polarised): from 8 s (26 atoms, 36 k-points) to 23 s (52 atoms, 18 k-points, light settings) on 16 vCPUs (AMD EPYC), summing to 52 s.", "r²SCAN+U single point, 3 runs (spin-polarised): from 4 s (26 atoms, 128 k-points) to 5 s (52 atoms, 80 k-points) on one H100 GPU, summing to 13 s.", "r²SCAN+U search for the lowest filling of the orbitals, 2 runs (26 atoms, 15 k-points, spin-polarised, light settings): 29 s to 5.8 min each on 4 vCPUs (Intel Xeon).", "r²SCAN+U relaxation (26 atoms, 36 k-points, spin-polarised, 5 steps): 5 s on one H100 GPU.", "r²SCAN+U single point with band energies, 3 runs (26 atoms, spin-polarised): from 18 s (25 k-points, bands at 19 k-points) to 3.0 min (160 k-points, bands at 62 k-points) on 4 vCPUs (Intel Xeon), summing to 4.5 min.", "r²SCAN+U single point with band energies (26 atoms, 160 k-points, bands at 17 k-points, spin-polarised): 19 s on 16 vCPUs (AMD EPYC).", "r²SCAN+U+SOC single point with band energies (26 atoms, 25 k-points, bands at 19 k-points): 20 s on 16 vCPUs (AMD EPYC).", "Together these used 1.9 vCPU-hours and 18 s of an H100."]}}